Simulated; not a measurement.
{"fragment": "CHCHCHCC", "formula": "C5H3", "face": "β-Mo₂N(001)", "about": "Part of a network of reactions for the thermal atomic layer deposition of Mo2N on itself. The slab was cut from the crystal at rev-vdW-DF2's lattice (a = 4.244, c = 7.987 Å), and is 10.3 Å thick, with its lowest 67% of atoms held and Mo and N outermost. In rev-vdW-DF2 it had the lowest surface energy of 12 endings with the film's own formula, of 8 low-index faces that aren't polar, each in its smallest cell. In rev-vdW-DF2's tests of this slab with Cl, CO and an adatom, a finer k-mesh than the energies' moved an energy of adsorption by up to 0.03 eV (1.3%), a wider cell (where the site was the same) by 0.01 eV (0.4%), and more held layers by 0.01 eV (0.6%), where the percentages are of those energies' mean size. In rev-vdW-DF2 3.5% of the bulk crystal's phonon modes are imaginary, down to 125i cm⁻¹, so it may distort, though this slab didn't. By that functional's static energies this ending would take up more N wherever the film is stable, so a lone fragment here binds to a face that would probably be partly covered. Vibrations are taken on a rigid slab, so by the reduced mass the stretch of a bond to one of its N, other than H's, can be a quarter or more too low. The film is taken to be this form of the crystal, though it may grow in another, or be amorphous.", "method": "Plane-wave PAW DFT. rev-vdW-DF2 made the structures and vibrations, from starts that learned potentials proposed, and r²SCAN+rVV10, optB88-vdW and RPBE are single points on those structures. optB88-vdW is close kin to rev-vdW-DF2, so their agreement shows little, and RPBE has no dispersion, so it binds large fragments too weakly. A star marks what is adsorbed. Each fragment is alone in its cell on a clean face, where a film that grows is crowded and rough. Energies are electronic, with no zero-point energy unless they say so. The slab is Mo72N36, with its lowest 72 atoms held, in a cell of 1.08 nm² by 27.5 Å, with a dipole correction. Its k-mesh is 2×2 shifted for structures and 3×3 shifted for energies, which are extrapolated from a Gaussian smearing of 0.2 eV. Each energy had a search for lower electronic states. rev-vdW-DF2's also tested for a magnet, and the other methods have spin only where it found one. Free molecules and solids were relaxed in rev-vdW-DF2 too, in cells and meshes of their own, and each method has one cutoff for them and the slab. Atoms count as bonded within 1.22 times the sum of their covalent radii plus 0.1 Å, and hollows of different stacking aren't told apart. Wavenumbers are with the slab held still, so by the reduced mass the stretch of a bond to one of its atoms is too low, by up to about half where that atom is much the lighter.", "search": "The learned potential PET-MAD relaxed 112 starts, which were made by docking it at random sites. It then tried 96 changes to the lowest. Another learned potential relaxed 144 more starts. DFT relaxed 5 of the proposed structures.", "known_errors": ["Against 9 binding energies of H, O and small molecules on Ru, Rh and Ir, derived from measurements, the mean absolute error was 0.33 eV (29% of the mean size) in rev-vdW-DF2, 0.49 (43%) in r²SCAN+rVV10, 0.33 (29%) in optB88-vdW and 0.29 (25%) in RPBE. In rev-vdW-DF2, all of them were too strong. RPBE's error is mostly that of NH₃ and two alkanes, which it binds too weakly or not at all. In rev-vdW-DF2, 7 differences between them of over 0.2 eV (0.61 on average) were 25% off, and 100% had the right sign. So rev-vdW-DF2 missed our pass mark (0.2 eV and 25%, with differences under 50% off and 85% right in sign). Trends between faces are barely tested. No measured case had a halogen, a precursor or a large ligand, or was on Mo or a compound.", "A random 75 early fragments were searched again, about three times as hard and from another seed. In rev-vdW-DF2 that found a state over 0.1 eV lower (3% of a mean formation energy) in 6 of them, by at most 0.8 eV. The larger ones among them had had about 50 to 65 starts on PET-MAD, where later ones have 112."], "first_starts_that_became_something_else_on_PET-MAD": {"CHCHCCC* + H*": 1, "CHCCHCC* + H*": 1, "cyclo[CCCHCHCH]*": 1}, "formation_energy_eV": {"reaction": "5 CH4(g) → CHCHCHCC* + 8.5 H2(g)", "rev-vdW-DF2": 4.52, "r²SCAN+rVV10": 5.11, "optB88-vdW": 4.55, "RPBE": 6.36, "range": "1.84 eV, 36% of their mean size (0.59 eV without RPBE)", "signs": "agree"}, "in_rev-vdW-DF2": {"bonded": "C to 4 Mo; C to 2 Mo (×2); C to 1 Mo (×2)", "bonds_to_the_slab_Å": {"C1–Mo(s)": [2.18, 2.23, 2.32, 2.33], "C2–Mo(s)": [2.12, 2.28], "C3–Mo(s)": [2.35], "C5–Mo(s)": [2.56], "C7–Mo(s)": [2.15, 2.42]}, "own_bonds_Å": {"C1–C2": 1.4, "C2–C3": 1.44, "C3–H4": 1.1, "C3–C5": 1.47, "C5–H6": 1.1, "C5–C7": 1.42, "C7–H8": 1.1}, "bader_charge_e": -1.81, "bader_charges_e": {"C1": -0.77, "C2": -0.37, "C3": -0.15, "H4": 0.04, "C5": -0.11, "H6": 0.02, "C7": -0.46, "H8": -0.0}, "work_function_eV": {"clean": 4.15, "with_it": 4.21}, "d_band_centre_of_the_bonded_atoms_when_clean_eV": -0.3, "largest_move_of_a_slab_atom_Å": 0.48, "wavenumbers_cm-1": "186 224 276 336 358 371 435 477 518 554 703 715 782 868 897 1031 1163 1249 1292 1357 1398 2932 2985 3004", "poses_and_their_eV_above_it_on_the_structures_mesh": [["C to 4 Mo; C to 2 Mo (×2); C to 1 Mo (×2)", 0.0], ["C to 4 Mo; C to 2 Mo; C to 1 Mo (×2)", 0.63], ["C to 4 Mo; C to 2 Mo (×2)", 0.71], ["C to 4 Mo; C to 2 Mo (×3); C to 1 Mo; H to 1 Mo", 0.75], ["C to 4 Mo; C to 2 Mo; C to 1 Mo (×2); C to 3 Mo; H to 1 Mo", 0.76]], "structure_Å": "C1 0.00 0.00 0.80; C2 -0.12 -1.28 1.36; C3 0.86 -2.17 1.91; H4 1.60 -1.72 2.59; C5 0.79 -3.64 2.01; H6 1.51 -4.02 2.75; C7 -0.14 -4.59 1.52; H8 -0.04 -5.55 2.06; Mo(s) -1.40 -1.50 -0.31; Mo(s) 1.41 1.41 -0.21; Mo(s) -1.35 1.37 -0.24; Mo(s) 1.52 -1.42 -0.21; Mo(s) 1.44 -4.51 -0.31; Mo(s) -1.42 -4.61 -0.19"}, "run_times": ["a search for a fragment's poses with the learned potential PET-MAD (116 atoms): 692 s on 16 vCPUs (AMD EPYC).", "relaxations with a learned potential, and not DFT (116 atoms): 30 s on one shared H100.", "rev-vdW-DF2 relaxation of a slab, 6 runs (108 to 116 atoms): 56 to 277 s each on 16 vCPUs (AMD EPYC).", "rev-vdW-DF2 single point on a slab, with a search for lower electronic states, 3 runs (108 to 116 atoms): 31 to 1,487 s each on 16 vCPUs (AMD EPYC, Intel Xeon).", "r²SCAN+rVV10 single point on a slab, with a search for lower electronic states, 2 runs (108 to 116 atoms): 206 to 227 s each on 16 vCPUs (AMD EPYC).", "optB88-vdW single point on a slab, with a search for lower electronic states, 2 runs (108 to 116 atoms): 66 to 95 s each on 16 vCPUs (AMD EPYC, Intel Xeon).", "RPBE single point on a slab, with a search for lower electronic states, 2 runs (108 to 116 atoms): 65 to 122 s each on 16 vCPUs (AMD EPYC, Intel Xeon).", "rev-vdW-DF2 force constants of an adsorbate by finite differences in the DFT code, 2 runs (116 atoms): 387 to 980 s each on 16 vCPUs (AMD EPYC, Intel Xeon)."]}